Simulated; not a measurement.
{"formula": "AgI", "space_group": "F-43m", "property": "the electronic and static permittivities, Born charges and optical vibrations at Γ", "method": {"name": "the dielectric response, starting from the crystal as relaxed in B3LYP", "program": "our DFT code", "run_in": "B3LYP", "as_run": ["Our DFT code calculated the response to a field and the vibrations at Γ by perturbation theory in B3LYP, for the relaxed crystal."], "by_quantity": ["birefringence: B3LYP, of the electrons alone, at long wavelengths; in size", "refractive index: B3LYP, of the electrons alone, at long wavelengths"], "in_general": "Perturbation theory gives the electronic permittivity and, except in most magnets, the Born charges. Where it can't take the ground state's functional, another stands in. Harmonic vibrations give the ions' part. Against measurements, r²SCAN's electronic permittivity was typically 5% off (HSE06's 2%), at worst 31% high or 66% low, and the top frequency 3%. Across 120 crystals, r²SCAN's static permittivity was typically 4% off below 20, and 21% above. Our DFT code gives the electrons' response and force constants. A repeat uses VASP. Our own scripts take slopes where runs give only forces or Berry phases, impose symmetry and sum rules, find the modes, and apply Gonze and Lee's formulas."}, "notes": ["Our DFT code calculated the response to a field and the vibrations at Γ by perturbation theory in B3LYP, for the relaxed crystal."], "structure": {"cell": {"a": 6.769}, "sites": [["Ag", "4a", 0, 0, 0], ["I", "4c", 0.25, 0.25, 0.25]], "relaxed_in": "B3LYP", "starting_structure": "a measured one from the Crystallography Open Database"}, "values": {"electronic_permittivity": 4.17, "static_permittivity": 7.2, "refractive_index": 2.041, "birefringence": 0, "lowest_optical_vibration_at_Γ_in_cm⁻¹": 80, "highest_vibration_at_Γ_without_the_longitudinal_shift_in_cm⁻¹": 80, "highest_vibration_at_Γ_with_the_longitudinal_shift_in_cm⁻¹": 105}, "notes_on_the_results": {"notes": ["Electronic permittivity ε∞, with the ions held: 4.17. Well below the gap and above the vibrations, the mean gives a refractive index of 2.041.", "Born charges in e, as means over directions: Ag +1.33, I −1.33.", "Static permittivity, with the ions free and the cell held: 7.17. The ions' part comes from the vibration at 80 cm⁻¹, whose kinetic energy is 54% Ag and 46% I.", "Optical vibrations at Γ, without the longitudinal shift, in cm⁻¹: 80* (×3). Those marked * are infrared-active. With the field that a long polar wave brings, the highest frequency in any direction is 105 cm⁻¹."]}, "run_times": {"this_calculation": ["Our DFT code, B3LYP DFPT Γ-point phonons with their ground state (2 atoms, 6×6×6 k-mesh): 40 s on 16 vCPUs (AMD EPYC).", "Our DFT code, B3LYP single point (2 atoms, 4×4×4 k-mesh): 14 s on 16 vCPUs (Intel Xeon).", "Our DFT code, B3LYP DFPT permittivity and Born charges with their ground state, 2 runs (2 atoms): 14 s (4×4×4 k-mesh) and 39 s (6×6×6 k-mesh) on 16 vCPUs (AMD EPYC).", "Together these used 29 vCPU-minutes."]}}